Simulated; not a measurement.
{"formula": "KNaMg2Sb2", "space_group": "P4mm", "property": "electric field gradients and quadrupole couplings", "method": {"name": "r²SCAN+rVV10", "program": "dft", "known_error": "In our tests on 74 crystals, 83 quadrupole couplings of various elements lay typically 10% from the measured ones, and within 25% four times in five, though small ones can be far off."}, "notes": ["The gradients are for atoms at rest. Vzz is the tensor's principal value of largest size. A coupling is the size of eQVzz/h, for the isotope's tabulated quadrupole moment Q (Stone, IAEA, INDC(NDS)-0833, 2021). A site's number counts its element's sites in the structure's order.", "Spin–orbit coupling is left out, which can move the gradients at and beside Sb. In our tests it moved some heavy elements' by next to nothing, and Bi's in Bi₂Se₃ by over half.", "The remaining notes are on the crystal's structure and ground state.", "The gap in r²SCAN+rVV10 is typically 20 to 30% too narrow, by our tests.", "With spin–orbit coupling a gap in r²SCAN+rVV10 is usually too narrow, so it needn't be nearer the real one than the gap without."], "values": {"sites": {"K": {"Vzz_1e21_V_per_m2": 0.109, "asymmetry": 0.0, "isotope": "39K", "quadrupole_coupling_size_MHz": 0.159, "highest_NQR_line_MHz": 0.08}, "Na": {"Vzz_1e21_V_per_m2": 0.064, "asymmetry": 0.0, "isotope": "23Na", "quadrupole_coupling_size_MHz": 0.162, "highest_NQR_line_MHz": 0.081}, "Mg": {"Vzz_1e21_V_per_m2": 0.175, "asymmetry": 0.42, "isotope": "25Mg", "quadrupole_coupling_size_MHz": 0.843, "highest_NQR_line_MHz": 0.245}, "Sb1": {"Vzz_1e21_V_per_m2": -2.22, "asymmetry": 0.0, "Vzz_axis": "along c", "isotope": "121Sb", "quadrupole_coupling_size_MHz": 29.1, "highest_NQR_line_MHz": 8.74}, "Sb2": {"Vzz_1e21_V_per_m2": 5.32, "asymmetry": 0.0, "Vzz_axis": "along c", "isotope": "121Sb", "quadrupole_coupling_size_MHz": 69.9, "highest_NQR_line_MHz": 21.0}}}, "structure": {"cell": {"a": 4.72, "c": 7.927}, "sites": [["K", "1a", 0, 0, 0], ["Na", "1b", 0.5, 0.5, 0.2912], ["Mg", "2c", 0.5, 0, 0.6414], ["Sb", "1a", 0, 0, 0.4299], ["Sb", "1b", 0.5, 0.5, 0.8536]], "relaxed_in": "r²SCAN+rVV10", "starting_structure": "a calculated one from the Open Quantum Materials Database"}, "ground_state": {"method": "r²SCAN+rVV10", "program": "dft", "energy_above_hull_meV_per_atom": 14, "magnetic_order": "none"}, "notes_on_the_results": {"notes": ["By Löwdin's projections, Sb1's p orbital along the axis of Vzz holds 1.64 electrons, and the two across it 1.62 each on average; Sb2's p orbital along the axis of Vzz holds 1.62 electrons, and the two across it 1.63 each on average. These counts move charge from anions to cations, so they compare only between sites with like neighbours, and to about 0.03 electron. In our tests an imbalance of under 0.2 electron followed the gradient poorly."]}, "run_times": {"this_property": ["r²SCAN+rVV10 single point with electric field gradients (6 atoms, 216 k-points): 7 s on 4 vCPUs (AMD EPYC).", "r²SCAN+rVV10 single point (6 atoms, 216 k-points): 17 s on 4 vCPUs (Intel Xeon).", "Together these used 96 vCPU-seconds."]}}